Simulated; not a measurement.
{"subject": "Diffusion of Y along the Σ5 (310)[001] symmetric tilt boundary of Cu (fcc)", "series": ["Solutes and the host's own atoms diffusing along the Σ5 (310)[001] symmetric tilt boundary of Cu (fcc), in which the moving element changes", "Diffusion of Y along grain boundaries of Cu (fcc), in which the boundary changes", "Diffusion of Y along the Σ5 (310)[001] symmetric tilt boundary of metals, in which the host changes"], "method": "Plane-wave PAW r²SCAN, at a cutoff of 450 eV, with no spin–orbit coupling, zero-point energy, tunnelling or entropy. The periodic cell has 160 sites and one defect, 9.1 Å from its images. Its size is fixed, as are the atoms at its second boundary, 11.6 Å away. The perfect crystal's cell has 108 sites, and meshes that are about as dense. A learned potential proposed the defect's forms and the hops between them, some of several atoms at once, within about 4.5 Å of the boundary. An optimiser of ours then relaxed on r²SCAN's forces the forms that might be lowest, and the forms and saddles of the lowest routes, aiming at 0.03 eV/Å, on 4 k-points and with a Gaussian smearing of 0.25 eV. Those runs had no spin. It passed by those of the host's hops that the potential, corrected by the case's DFT results, put about 0.3 eV or more under their route's top. Hops in which atoms pass from site to site in a ring round the cell were left out. Each relaxed hop was traced from end to end, in steps that move no atom by more than about 1 Å, so a short one may have no points but its ends and its top. No frequencies were calculated. Each energy is a single point on 32 k-points, with a search for lower electronic states, extrapolated from a smearing of 0.15 eV. There the program solves a few k-points and interpolates to the rest, and the search's trials take a coarser mesh. The other methods are such single points on r²SCAN's deciding structures, on 32 k-points, scaled to their own volume of Cu: PBEsol (360 eV, lengths × 0.9964) and RPBE (360 eV, lengths × 1.0269). Lengths, charges and moments are r²SCAN's. A route is a chain of hops that carries Y on without end, at least partly along the named direction, and its migration barrier is its highest point over that defect's lowest form. A guest and its vacancy or extra atom travel together, within about half the cell's width, so routes on which they part are left out. Each activation energy counts from the lowest state in its own cell, so where the boundary binds the mover it can have a higher one than the crystal and still carry more. An activation energy adds the cost of forming that defect from the lowest state of Y in the same cell, with the host's atoms taken from or given to the perfect crystal.", "known_errors": "In random cases without a gap, a second search, twice as hard and on another potential, changed the easiest direction's value by 0.03 eV on average (2% of the mean value), and by over 0.1 eV in 4 of 32, and the other direction's by 0.02 eV on average (1% of the mean value), and by over 0.1 eV in 3 of 32. In tests, mostly of metals' grain boundaries, a new search in a cell of about twice the area changed the easiest direction's value by 0.15 eV on average (8% of the mean value), and by over 0.1 eV in 7 of 12, and the other direction's by 0.13 eV on average (6% of the mean value), and by over 0.1 eV in 3 of 11. One ordered boundary or interface at 0 K isn't a real one, which is more disordered and has many routes.", "lab_check": "This sort missed its lab check, of activation energies in metals. Differences between guests in one metal were off by 0.41 eV, or 148% of their measured size. Differences between metals' self-diffusion were off by 0.50 eV, or 54% of their measured size. Most guests' measurements are of the triple product, which includes segregation, and were compared with the route's top over the guest in the perfect crystal. The median of three of our higher-energy boundaries stood for a polycrystal. Each was taken in its easiest direction, though a real polycrystal needs the harder ones too.", "clean_boundary": {"method": "r²SCAN", "crystal": "fcc", "sigma": 5, "disorientation_deg": 36.87, "energy_J_m2": 0.972, "excess_volume_A": 0.33, "work_of_separation_J_m2": 2.82, "roomiest_hole_radius_A": 2.03, "roomiest_hole_radius_in_the_bulk_A": 1.79, "repeat_in_coincidence_cells": 1, "found_by": "A search of 1,189 trials on interatomic potentials, ranked by the learned PET-MAD, varied the grains' slide, the boundary's number of atoms and its repeat, at the crystal's composition. r²SCAN relaxed the lowest candidates, and this is the lowest of those that ended soundly, or the simplest that ties with it."}, "doubts": ["Some of these results are doubtful; see the notes after them."], "in_the_perfect_crystal": [{"defect": "Y on a site", "searched": {"PET-MAD": {"starts": 5, "forms": 1}, "r²SCAN": {"forms": 1}}, "forms": [{"form": "A", "Y": {"neighbours_A": {"Cu": [2.68, 2.68, 2.68, 2.68, 2.68, 2.68, 2.68, 2.68, 2.68, 2.68, 2.68, 2.68]}, "next_atom_beyond_those_A": 3.55, "Voronoi_volume_A3": 13.6, "from_the_nearest_Cu_site_A": 0.0, "Bader_charge_e": 1.51}, "over_the_lowest_form_eV": {"r²SCAN": 0.0}}], "lowest_form_over_the_lowest_state_of_Y_here_eV": {"r²SCAN": 0.0, "PBEsol": 0.0, "RPBE": 0.0}}, {"defect": "Y in place of Cu, with one Cu vacancy", "searched": {"PET-MAD": {"starts": 20, "forms": 6, "paths": 21}, "r²SCAN": {"forms": 2, "paths": 1, "further_tops_looked_at": 1}}, "forms": [{"form": "A", "Y": {"neighbours_A": {"Cu": [2.57, 2.57, 2.57, 2.57, 2.76, 2.76, 3.01, 3.01, 3.01, 3.01, 3.01, 3.01, 3.26]}, "next_atom_beyond_those_A": 3.63, "Voronoi_volume_A3": 16.2, "from_the_nearest_Cu_site_A": 0.83, "Bader_charge_e": 1.62}, "emptiest_Cu_site_before_it_was_emptied": {"neighbours_A": {"Cu": [2.53, 2.53, 2.53, 2.53, 2.53, 2.53, 2.53, 2.53, 2.53, 2.53, 2.53, 2.53]}, "next_atom_beyond_those_A": 3.58, "Voronoi_volume_A3": 11.4}, "nearest_atom_to_that_site_now_A": 1.7, "Y_to_that_A": 1.7, "over_the_lowest_form_eV": {"r²SCAN": 0.0}}, {"form": "B", "Y": {"neighbours_A": {"Cu": [2.67, 2.68, 2.68, 2.68, 2.68, 2.68, 2.68, 2.69, 2.69, 2.69, 2.7, 2.7]}, "next_atom_beyond_those_A": 3.53, "Voronoi_volume_A3": 13.7, "from_the_nearest_Cu_site_A": 0.03, "Bader_charge_e": 1.52}, "emptiest_Cu_site_before_it_was_emptied": {"neighbours_A": {"Cu": [2.53, 2.53, 2.53, 2.53, 2.53, 2.53, 2.53, 2.53, 2.53, 2.53, 2.53, 2.53]}, "next_atom_beyond_those_A": 3.58, "Voronoi_volume_A3": 11.4}, "nearest_atom_to_that_site_now_A": 2.37, "Y_to_that_A": 4.35, "over_the_lowest_form_eV": {"r²SCAN": 0.67}}], "lowest_form_over_the_lowest_state_of_Y_here_eV": {"r²SCAN": 0.43, "PBEsol": 0.55, "RPBE": 0.42}, "main_hops": [{"hop": 1, "between_forms": ["A", "B"], "atoms_that_move_A": [["Cu", 2.33], ["Y", 0.81]], "Y_at_the_top": {"neighbours_A": {"Cu": [2.62, 2.63, 2.63, 2.65, 2.7, 2.7, 2.78, 2.78, 2.79, 2.79, 2.86, 2.86]}, "next_atom_beyond_those_A": 3.29, "Voronoi_volume_A3": 14.4, "Bader_charge_e": 1.56}, "top_over_its_two_ends_eV": {"r²SCAN": [0.88, 0.21]}, "top_over_the_lowest_form_eV": {"r²SCAN": 0.88}}], "lowest_route_in_any_direction": {"hops_in_a_repeat": 7, "repeat_A": 2.53, "highest_hop": 1, "migration_barrier_eV": {"r²SCAN": 0.88, "PBEsol": 0.88, "RPBE": 0.72}}}, {"defect": "Y as an interstitial, or on a site beside an interstitial Cu atom", "not_calculated": "The learned potential put this defect's forms, and any routes that it found, over 1 eV above another's."}], "at_the_boundary": [{"defect": "Y on a site", "searched": {"PET-MAD": {"starts": 25, "forms": 8}, "r²SCAN": {"forms": 1}}, "forms": [{"form": "A", "Y": {"height_A": 0.0, "neighbours_A": {"Cu": [2.77, 2.77, 2.77, 2.77, 2.79, 2.79, 2.9, 2.91, 2.91, 2.91, 2.92, 2.92, 2.97, 2.97]}, "next_atom_beyond_those_A": 3.49, "Voronoi_volume_A3": 16.0, "from_the_nearest_Cu_site_A": 0.1, "Bader_charge_e": 1.69}, "over_the_lowest_form_eV": {"r²SCAN": 0.0}}], "lowest_form_over_the_lowest_state_of_Y_here_eV": {"r²SCAN": 0.14, "PBEsol": 0.08, "RPBE": 0.03}}, {"defect": "Y in place of Cu, with one Cu vacancy", "searched": {"PET-MAD": {"starts": 202, "forms": 110, "paths": 151}, "r²SCAN": {"forms": 19, "paths": 13, "further_tops_looked_at": 14}}, "forms": [{"form": "A", "Y": {"height_A": 0.0, "neighbours_A": {"Cu": [2.78, 2.79, 2.83, 2.95, 2.95, 2.95, 2.95, 3.07, 3.07, 3.18, 3.18, 3.18, 3.19, 3.46, 3.47, 3.47]}, "next_atom_beyond_those_A": 3.61, "Voronoi_volume_A3": 18.4, "from_the_nearest_Cu_site_A": 1.15, "Bader_charge_e": 1.74}, "emptiest_Cu_site_before_it_was_emptied": {"height_A": 1.15, "neighbours_A": {"Cu": [2.29, 2.42, 2.44, 2.44, 2.44, 2.51, 2.52, 2.52, 2.65, 2.65]}, "next_atom_beyond_those_A": 3.43, "Voronoi_volume_A3": 11.9}, "nearest_atom_to_that_site_now_A": 1.15, "Y_to_that_A": 1.15, "over_the_lowest_form_eV": {"r²SCAN": 0.0}}, {"form": "B", "Y": {"height_A": 1.54, "neighbours_A": {"Cu": [2.63, 2.64, 2.73, 2.8, 2.8, 2.9, 2.93, 3.08, 3.08, 3.09, 3.13, 3.14]}, "next_atom_beyond_those_A": 3.45, "Voronoi_volume_A3": 17.8, "from_the_nearest_Cu_site_A": 1.0, "Bader_charge_e": 1.69}, "emptiest_Cu_site_before_it_was_emptied": {"height_A": 1.15, "neighbours_A": {"Cu": [2.29, 2.42, 2.44, 2.44, 2.44, 2.51, 2.52, 2.52, 2.65, 2.65]}, "next_atom_beyond_those_A": 3.43, "Voronoi_volume_A3": 11.9}, "nearest_atom_to_that_site_now_A": 1.46, "Y_to_that_A": 1.46, "over_the_lowest_form_eV": {"r²SCAN": 1.26}}, {"form": "C", "Y": {"height_A": 1.86, "neighbours_A": {"Cu": [2.74, 2.74, 2.75, 2.78, 2.79, 2.81, 2.94, 3.05, 3.06, 3.06, 3.11, 3.23, 3.26, 3.31, 3.36, 3.54]}, "next_atom_beyond_those_A": 3.9, "Voronoi_volume_A3": 17.7, "from_the_nearest_Cu_site_A": 0.89, "Bader_charge_e": 1.7}, "emptiest_Cu_site_before_it_was_emptied": {"height_A": 2.71, "neighbours_A": {"Cu": [2.44, 2.44, 2.5, 2.51, 2.51, 2.52, 2.52, 2.54, 2.56, 2.56, 2.56, 2.89]}, "next_atom_beyond_those_A": 3.55, "Voronoi_volume_A3": 11.6}, "nearest_atom_to_that_site_now_A": 1.83, "Y_to_that_A": 1.83, "host_atoms_well_off_their_sites": 4, "over_the_lowest_form_eV": {"r²SCAN": 1.51}}, {"form": "D", "Y": {"height_A": 0.83, "neighbours_A": {"Cu": [2.46, 2.73, 2.75, 2.76, 2.77, 2.79, 2.83, 2.85, 2.92, 2.96, 3.18, 3.24]}, "next_atom_beyond_those_A": 3.25, "Voronoi_volume_A3": 16.1, "from_the_nearest_Cu_site_A": 0.39, "Bader_charge_e": 1.61}, "emptiest_Cu_site_before_it_was_emptied": {"height_A": 1.56, "neighbours_A": {"Cu": [2.43, 2.43, 2.52, 2.52, 2.53, 2.53, 2.53, 2.55, 2.55, 2.56, 2.82, 3.13]}, "next_atom_beyond_those_A": 3.55, "Voronoi_volume_A3": 12.2}, "nearest_atom_to_that_site_now_A": 2.22, "Y_to_that_A": 4.59, "over_the_lowest_form_eV": {"r²SCAN": 2.64}}], "lowest_form_over_the_lowest_state_of_Y_here_eV": {"r²SCAN": 0.0, "PBEsol": 0.0, "RPBE": 0.0}, "main_hops": [{"hop": 1, "between_forms": ["C", "C"], "atoms_that_move_A": [["Cu", 2.59], ["Cu", 2.59], ["Y", 0.93]], "Y_at_the_top": {"height_A": 1.75, "neighbours_A": {"Cu": [2.74, 2.81, 2.83, 2.83, 2.88, 2.89, 2.93, 2.93, 3.05, 3.05, 3.1, 3.1, 3.17, 3.29]}, "next_atom_beyond_those_A": 3.49, "Voronoi_volume_A3": 17.7, "Bader_charge_e": 1.71}, "top_over_its_two_ends_eV": {"r²SCAN": [0.64, 0.64]}, "top_over_the_lowest_form_eV": {"r²SCAN": 2.16}}, {"hop": 2, "between_forms": ["one that isn't listed", "D"], "atoms_that_move_A": [["Cu", 2.37], ["Cu", 2.2], ["Y", 1.71]], "Y_at_the_top": {"height_A": 0.85, "neighbours_A": {"Cu": [2.48, 2.7, 2.76, 2.78, 2.81, 2.83, 2.9, 2.9, 2.91, 3.07, 3.08, 3.18]}, "next_atom_beyond_those_A": 3.32, "Voronoi_volume_A3": 16.5, "Bader_charge_e": 1.63}, "top_over_the_lowest_form_eV": {"r²SCAN": 2.71}}, {"hop": 3, "between_forms": ["B", "D"], "atoms_that_move_A": [["Cu", 2.51], ["Y", 1.77]], "Y_at_the_top": {"height_A": 0.96, "neighbours_A": {"Cu": [2.48, 2.65, 2.73, 2.76, 2.8, 2.8, 2.81, 2.85, 2.88, 2.9, 3.18]}, "next_atom_beyond_those_A": 3.43, "Voronoi_volume_A3": 16.1, "Bader_charge_e": 1.61}, "top_over_its_two_ends_eV": {"r²SCAN": [1.48, 0.09]}, "top_over_the_lowest_form_eV": {"r²SCAN": 2.73}}], "lowest_route_along_[001]": {"highest_hop": 1, "migration_barrier_eV": {"r²SCAN": 2.16, "PBEsol": 2.21, "RPBE": 1.81}}, "lowest_route_along_[1-30]": {"highest_hop": 3, "migration_barrier_eV": {"r²SCAN": 2.73, "PBEsol": 2.8, "RPBE": 2.32}}}, {"defect": "Y as an interstitial, or on a site beside an interstitial Cu atom", "searched": {"PET-MAD": {"starts": 133, "forms": 56, "paths": 202}, "r²SCAN": {"forms": 11, "paths": 7, "further_tops_looked_at": 8}}, "forms": [{"form": "A", "Y": {"height_A": 0.0, "neighbours_A": {"Cu": [2.78, 2.79, 2.79, 2.79, 2.81, 2.81, 2.92, 2.92, 2.95, 2.95, 2.95, 2.95, 2.98, 2.99]}, "next_atom_beyond_those_A": 3.41, "Voronoi_volume_A3": 16.3, "from_the_nearest_Cu_site_A": 0.12, "Bader_charge_e": 1.7}, "Cu_atom_farthest_off_a_site": {"height_A": 0.01, "neighbours_A": {"Cu": [2.31, 2.31, 2.31, 2.37, 2.38, 2.38, 2.38, 2.51, 2.52, 2.77, 2.8]}, "next_atom_beyond_those_A": 3.81, "Voronoi_volume_A3": 10.4, "from_the_nearest_Cu_site_A": 1.91}, "Y_to_that_A": 3.87, "host_atoms_well_off_their_sites": 1, "over_the_lowest_form_eV": {"r²SCAN": 0.0}}, {"form": "B", "Y": {"height_A": 1.64, "neighbours_A": {"Cu": [2.7, 2.7, 2.75, 2.84, 2.84, 2.85, 2.85, 2.89, 2.89, 2.89, 2.96, 2.96, 3.2, 3.21, 3.3, 3.41, 3.42]}, "next_atom_beyond_those_A": 3.98, "Voronoi_volume_A3": 16.2, "from_the_nearest_Cu_site_A": 0.75, "Bader_charge_e": 1.67}, "Cu_atom_farthest_off_a_site": {"height_A": 0.33, "neighbours_A": {"Cu": [2.31, 2.34, 2.34, 2.4, 2.43, 2.48, 2.49, 2.54, 2.63], "Y": [2.85]}, "next_atom_beyond_those_A": 3.3, "Voronoi_volume_A3": 11.8, "from_the_nearest_Cu_site_A": 1.87}, "Y_to_that_A": 2.85, "host_atoms_well_off_their_sites": 2, "over_the_lowest_form_eV": {"r²SCAN": 0.69}}, {"form": "C", "Y": {"height_A": 1.8, "neighbours_A": {"Cu": [2.72, 2.77, 2.79, 2.84, 2.84, 2.86, 2.99, 2.99, 3.01, 3.05, 3.23, 3.26, 3.27, 3.29, 3.32, 3.39, 3.41]}, "next_atom_beyond_those_A": 3.76, "Voronoi_volume_A3": 18.0, "from_the_nearest_Cu_site_A": 1.07, "Bader_charge_e": 1.73}, "Cu_atom_farthest_off_a_site": {"height_A": 0.04, "neighbours_A": {"Cu": [2.27, 2.28, 2.29, 2.33, 2.35, 2.39, 2.4, 2.51], "Y": [2.72]}, "next_atom_beyond_those_A": 2.99, "Voronoi_volume_A3": 10.9, "from_the_nearest_Cu_site_A": 1.9}, "Y_to_that_A": 2.72, "host_atoms_well_off_their_sites": 3, "over_the_lowest_form_eV": {"r²SCAN": 1.28}}, {"form": "D", "Y": {"height_A": 2.45, "neighbours_A": {"Cu": [2.66, 2.67, 2.67, 2.72, 2.72, 2.73, 2.75, 2.77, 2.77, 2.79, 2.86, 2.87, 3.11]}, "next_atom_beyond_those_A": 3.38, "Voronoi_volume_A3": 14.7, "from_the_nearest_Cu_site_A": 0.26, "Bader_charge_e": 1.58}, "Cu_atom_farthest_off_a_site": {"height_A": 0.03, "neighbours_A": {"Cu": [2.31, 2.35, 2.36, 2.36, 2.36, 2.44, 2.44, 2.48, 2.49, 3.02], "Y": [2.66]}, "next_atom_beyond_those_A": 3.69, "Voronoi_volume_A3": 10.7, "from_the_nearest_Cu_site_A": 1.99}, "Y_to_that_A": 2.66, "host_atoms_well_off_their_sites": 1, "over_the_lowest_form_eV": {"r²SCAN": 1.59}}, {"form": "E", "Y": {"height_A": 1.6, "neighbours_A": {"Cu": [2.58, 2.63, 2.68, 2.71, 2.75, 2.82, 2.83, 2.87, 2.97, 2.99, 3.12, 3.13, 3.26]}, "next_atom_beyond_those_A": 3.27, "Voronoi_volume_A3": 16.1, "from_the_nearest_Cu_site_A": 0.92, "Bader_charge_e": 1.64}, "Cu_atom_farthest_off_a_site": {"height_A": 0.29, "neighbours_A": {"Cu": [2.3, 2.37, 2.4, 2.4, 2.41, 2.42, 2.47, 2.52, 2.55, 2.61, 2.66]}, "next_atom_beyond_those_A": 3.29, "Voronoi_volume_A3": 10.9, "from_the_nearest_Cu_site_A": 1.83}, "Y_to_that_A": 4.79, "host_atoms_well_off_their_sites": 3, "over_the_lowest_form_eV": {"r²SCAN": 1.97}}], "lowest_form_over_the_lowest_state_of_Y_here_eV": {"r²SCAN": 0.29, "PBEsol": 0.24, "RPBE": 0.18}, "main_hops": [{"hop": 1, "between_forms": ["C", "D"], "atoms_that_move_A": [["Cu", 1.92], ["Cu", 1.88], ["Y", 1.67], ["Cu", 1.47], ["Cu", 0.83]], "Y_at_the_top": {"height_A": 2.32, "neighbours_A": {"Cu": [2.68, 2.68, 2.7, 2.7, 2.73, 2.75, 2.77, 2.78, 2.99, 3.03, 3.05, 3.06, 3.11, 3.16, 3.2]}, "next_atom_beyond_those_A": 3.66, "Voronoi_volume_A3": 15.6, "Bader_charge_e": 1.63}, "top_over_its_two_ends_eV": {"r²SCAN": [0.53, 0.22]}, "top_over_the_lowest_form_eV": {"r²SCAN": 1.81}}, {"hop": 2, "between_forms": ["one that isn't listed", "E"], "atoms_that_move_A": [["Cu", 1.59], ["Cu", 1.47], ["Cu", 1.14], ["Y", 1.05]], "Y_at_the_top": {"height_A": 1.6, "neighbours_A": {"Cu": [2.58, 2.63, 2.68, 2.71, 2.75, 2.82, 2.83, 2.87, 2.97, 2.99, 3.12, 3.13, 3.26]}, "next_atom_beyond_those_A": 3.27, "Voronoi_volume_A3": 16.1, "Bader_charge_e": 1.64}, "top": "Its higher end, as no barrier was found between the two.", "top_over_the_lowest_form_eV": {"r²SCAN": 1.97}}, {"hop": 3, "between_forms": ["B", "E"], "atoms_that_move_A": [["Cu", 2.25], ["Cu", 2.19], ["Cu", 2.14], ["Cu", 2.09], ["Y", 1.99], ["Cu", 1.94], ["Cu", 1.91]], "Y_at_the_top": {"height_A": 1.63, "neighbours_A": {"Cu": [2.55, 2.61, 2.68, 2.69, 2.76, 2.82, 2.86, 2.87, 2.96, 2.97, 3.05, 3.1]}, "next_atom_beyond_those_A": 3.35, "Voronoi_volume_A3": 16.0, "Bader_charge_e": 1.63}, "top_over_its_two_ends_eV": {"r²SCAN": [1.33, 0.05]}, "top_over_the_lowest_form_eV": {"r²SCAN": 2.01}}], "lowest_route_along_[001]": {"highest_hop": 1, "migration_barrier_eV": {"r²SCAN": 1.81, "PBEsol": 1.82, "RPBE": 1.56}}, "lowest_route_along_[1-30]": {"hops_in_a_repeat": 9, "repeat_A": {"[001]": 0.0, "[1-30]": 5.65}, "highest_hop": 3, "migration_barrier_eV": {"r²SCAN": 2.01, "PBEsol": 2.04, "RPBE": 1.77}}}], "result": {"in the perfect crystal": {"carried_in_r²SCAN_by": "Y in place of Cu, with one Cu vacancy", "activation_energy_eV": {"r²SCAN": 1.3, "PBEsol": 1.43, "RPBE": 1.13}}, "along [001]": {"carried_in_r²SCAN_by": "Y as an interstitial, or on a site beside an interstitial Cu atom", "activation_energy_eV": {"r²SCAN": 2.1, "PBEsol": 2.06, "RPBE": 1.74}}, "along [1-30]": {"carried_in_r²SCAN_by": "Y as an interstitial, or on a site beside an interstitial Cu atom", "activation_energy_eV": {"r²SCAN": 2.31, "PBEsol": 2.28, "RPBE": 1.95}}, "segregation_energy_eV_negative_if_bound": {"r²SCAN": -2.4, "PBEsol": -2.32, "RPBE": -1.98}, "easiest_top_over_the_lowest_state_in_the_perfect_crystal_eV": {"r²SCAN": -0.3, "PBEsol": -0.25, "RPBE": -0.24}, "easiest_direction_less_the_perfect_crystal_eV": {"r²SCAN": 0.79, "PBEsol": 0.64, "RPBE": 0.61}, "agreement": "The methods agree on the sign. In r²SCAN, PBEsol and RPBE the activation energy is higher along the boundary. They span 0.18 eV, or 23% of the largest.", "with_the_segregation_energy_counted": {"about": "That difference plus the segregation energy is the change in the activation energy of the flux of Y, while it's dilute and in equilibrium with the perfect crystal. A strongly bound one soon fills its sites, and then gains less.", "easiest_direction_less_the_perfect_crystal_eV": {"r²SCAN": -1.6, "PBEsol": -1.68, "RPBE": -1.37}, "agreement": "The methods agree on the sign. In r²SCAN, PBEsol and RPBE that flux has a lower activation energy along the boundary. They span 0.31 eV, or 18% of the largest."}, "log10_rates": {"about": "The common logarithm of (kT/h) exp(−E/kT), per second, with that activation energy as E. The prefactor is assumed, and entropies and correlation are left out, so it may be off by a few powers of ten.", "at_100_C": {"easiest direction": {"r²SCAN": -15.5, "PBEsol": -14.9, "RPBE": -10.6, "spread": 4.9}, "perfect crystal": {"r²SCAN": -4.7, "PBEsol": -6.4, "RPBE": -2.4, "spread": 4.0}}, "at_400_C": {"easiest direction": {"r²SCAN": -2.6, "PBEsol": -2.3, "RPBE": 0.1, "spread": 2.7}, "perfect crystal": {"r²SCAN": 3.4, "PBEsol": 2.4, "RPBE": 4.7, "spread": 2.3}}}}, "structures": {"of": "Y as an interstitial, or on a site beside an interstitial Cu atom, at the boundary, relaxed in r²SCAN", "cell_A": [[7.1513, 5.6536, 0.0], [-7.1513, 5.6536, 0.0], [0.0, 0.0, 23.2678]], "boundary_at_z_A": 11.63, "symbols": "Cu Cu Cu Cu Cu Cu Cu Cu Cu Cu Cu Cu Cu Cu Cu Cu Cu Cu Cu Cu Cu Cu Cu Cu Cu Cu Cu Cu Cu Cu Cu Cu Cu Cu Cu Cu Cu Cu Cu Cu Cu Cu Cu Cu Cu Cu Cu Cu Cu Cu Cu Cu Cu Cu Cu Cu Cu Cu Cu Cu Cu Cu Cu Cu Cu Cu Cu Cu Cu Cu Cu Cu Cu Cu Cu Cu Cu Cu Cu Cu Cu Cu Cu Cu Cu Cu Cu Cu Cu Cu Cu Cu Cu Cu Cu Cu Cu Cu Cu Cu Cu Cu Cu Cu Cu Cu Cu Cu Cu Cu Cu Cu Cu Cu Cu Cu Cu Cu Cu Cu Cu Cu Cu Cu Cu Cu Cu Cu Cu Cu Cu Cu Cu Cu Cu Cu Cu Cu Cu Cu Cu Cu Cu Cu Cu Cu Cu Cu Cu Cu Cu Cu Cu Cu Cu Cu Cu Cu Cu Cu Y", "lowest_form_A": [[-0.89, 10.37, 0.0], [-2.68, 6.55, 0.0], [-2.68, 8.78, 1.15], [-0.89, 7.06, 1.56], [-0.89, 7.06, 21.7], [-2.68, 8.78, 22.12], [2.68, 4.71, 0.0], [0.89, 0.9, 0.0], [0.89, 3.13, 1.15], [2.68, 1.4, 1.56], [2.68, 1.4, 21.7], [0.89, 3.13, 22.12], [2.68, 10.37, 0.0], [0.89, 6.55, 0.0], [0.89, 8.78, 1.15], [2.68, 7.06, 1.56], [2.68, 7.06, 21.7], [0.89, 8.78, 22.12], [6.26, 10.37, 0.0], [4.47, 6.55, 0.0], [4.47, 8.78, 1.15], [6.26, 7.06, 1.56], [6.26, 7.06, 21.7], [4.47, 8.78, 22.12], [-2.68, 11.01, 2.08], [-0.89, 9.35, 2.69], [-2.68, 7.6, 3.27], [-0.89, 5.92, 3.8], [-2.68, 9.89, 4.35], [-0.88, 8.18, 4.94], [-2.67, 6.48, 5.5], [-0.89, 10.44, 6.04], [-2.68, 8.74, 6.58], [-0.84, 7.03, 7.2], [-2.7, 10.99, 7.7], [-0.9, 9.31, 8.28], [-2.67, 7.56, 8.75], [-0.87, 5.87, 9.49], [-2.64, 9.95, 9.94], [-1.1, 8.06, 10.44], [-2.81, 6.47, 11.64], [-0.93, 10.23, 11.63], [-1.11, 8.06, 12.82], [-2.64, 9.96, 13.32], [-0.86, 5.87, 13.77], [-2.67, 7.56, 14.52], [-0.9, 9.31, 14.98], [-2.7, 10.99, 15.56], [-0.84, 7.03, 16.06], [-2.68, 8.75, 16.68], [-0.89, 10.44, 17.22], [-2.66, 6.48, 17.77], [-0.88, 8.18, 18.32], [-2.68, 9.89, 18.91], [-0.89, 5.92, 19.47], [-2.68, 7.6, 20.0], [-0.89, 9.35, 20.58], [-2.68, 11.01, 21.19], [0.89, 5.36, 2.08], [2.69, 3.7, 2.68], [0.89, 1.95, 3.26], [2.69, 0.27, 3.8], [0.89, 4.23, 4.34], [2.68, 2.53, 4.92], [0.9, 0.83, 5.47], [2.66, 4.78, 6.04], [0.9, 3.09, 6.59], [2.67, 1.39, 7.15], [0.9, 5.32, 7.79], [2.68, 3.66, 8.28], [0.9, 1.96, 8.86], [2.72, 0.3, 9.44], [0.9, 4.11, 10.12], [2.92, 2.55, 10.43], [0.9, -1.33, 13.41], [2.8, 4.68, 11.63], [2.91, 2.56, 12.84], [0.9, 4.12, 13.14], [2.72, 0.3, 13.82], [0.9, 1.98, 14.4], [2.68, 3.67, 14.98], [0.9, 5.33, 15.48], [2.67, 1.39, 16.11], [0.9, 3.1, 16.68], [2.66, 4.79, 17.23], [0.9, 0.83, 17.8], [2.68, 2.53, 18.35], [0.9, 4.23, 18.93], [2.69, 0.27, 19.47], [0.9, 1.95, 20.01], [2.68, 3.7, 20.59], [0.9, 5.36, 21.19], [0.89, 11.01, 2.09], [2.68, 9.35, 2.69], [0.89, 7.6, 3.27], [2.68, 5.92, 3.8], [0.89, 9.88, 4.37], [2.67, 8.18, 4.94], [0.9, 6.47, 5.5], [2.68, 10.44, 6.04], [0.9, 8.74, 6.64], [2.64, 7.03, 7.2], [0.9, 11.04, 7.71], [2.69, 9.31, 8.28], [0.9, 7.58, 9.0], [2.66, 5.87, 9.49], [0.9, 9.96, 9.86], [2.9, 8.06, 10.44], [0.9, 6.19, 11.59], [2.72, 10.23, 11.63], [2.92, 8.06, 12.82], [0.9, 8.5, 11.64], [2.66, 5.87, 13.77], [0.9, 7.58, 14.26], [2.69, 9.32, 14.98], [0.9, 11.04, 15.56], [2.64, 7.03, 16.06], [0.9, 8.74, 16.62], [2.68, 10.44, 17.22], [0.9, 6.47, 17.77], [2.67, 8.18, 18.32], [0.9, 9.88, 18.9], [2.68, 5.92, 19.47], [0.9, 7.6, 20.0], [2.68, 9.35, 20.58], [0.9, 11.01, 21.18], [4.47, 11.01, 2.08], [6.25, 9.35, 2.68], [4.46, 7.6, 3.27], [6.25, 5.92, 3.8], [4.47, 9.89, 4.35], [6.26, 8.18, 4.92], [4.46, 6.48, 5.5], [6.28, 10.44, 6.04], [4.47, 8.74, 6.58], [6.27, 7.04, 7.15], [4.49, 10.99, 7.7], [6.26, 9.31, 8.28], [4.47, 7.56, 8.75], [6.23, 5.95, 9.44], [4.43, 9.95, 9.94], [6.03, 8.2, 10.43], [4.6, 6.47, 11.63], [6.14, 10.34, 11.63], [6.03, 8.21, 12.83], [4.43, 9.96, 13.32], [6.22, 5.96, 13.82], [4.47, 7.57, 14.52], [6.27, 9.32, 14.98], [4.5, 10.99, 15.56], [6.27, 7.05, 16.11], [4.47, 8.75, 16.68], [6.28, 10.44, 17.23], [4.46, 6.48, 17.77], [6.26, 8.19, 18.35], [4.47, 9.89, 18.91], [6.25, 5.92, 19.47], [4.46, 7.6, 20.0], [6.25, 9.35, 20.59], [4.47, 11.01, 21.19], [0.9, 1.06, 11.63]], "top_of_the_easiest_route_A": [[-0.89, 10.37, 0.0], [-2.68, 6.55, 0.0], [-2.68, 8.78, 1.15], [-0.89, 7.06, 1.56], [-0.89, 7.06, 21.7], [-2.68, 8.78, 22.12], [2.68, 4.71, 0.0], [0.89, 0.9, 0.0], [0.89, 3.13, 1.15], [2.68, 1.4, 1.56], [2.68, 1.4, 21.7], [0.89, 3.13, 22.12], [2.68, 10.37, 0.0], [0.89, 6.55, 0.0], [0.89, 8.78, 1.15], [2.68, 7.06, 1.56], [2.68, 7.06, 21.7], [0.89, 8.78, 22.12], [6.26, 10.37, 0.0], [4.47, 6.55, 0.0], [4.47, 8.78, 1.15], [6.26, 7.06, 1.56], [6.26, 7.06, 21.7], [4.47, 8.78, 22.12], [-2.68, 11.0, 2.07], [-0.89, 9.34, 2.69], [-2.68, 7.59, 3.26], [-0.9, 5.93, 3.79], [-2.67, 9.87, 4.35], [-0.91, 8.17, 4.96], [-2.68, 6.48, 5.5], [-0.9, 10.4, 6.05], [-2.71, 8.74, 6.66], [-2.64, 11.03, 7.7], [-0.86, 9.3, 8.4], [-2.84, 8.63, 11.62], [-0.8, 5.85, 9.42], [-2.66, 10.17, 9.9], [-0.86, 7.95, 10.52], [-2.53, 6.35, 12.14], [-1.04, 10.36, 11.7], [-0.79, 8.14, 12.86], [-2.73, 10.0, 13.48], [-0.79, 5.87, 13.83], [-2.62, 7.59, 14.42], [-0.88, 9.32, 15.02], [-2.69, 11.02, 15.62], [-0.87, 7.03, 16.1], [-2.67, 8.74, 16.68], [-0.88, 10.43, 17.25], [-2.67, 6.47, 17.77], [-0.89, 8.18, 18.34], [-2.67, 9.88, 18.93], [-0.89, 5.92, 19.47], [-2.68, 7.6, 20.0], [-0.89, 9.35, 20.59], [-2.68, 11.01, 21.19], [0.89, 5.36, 2.07], [2.69, 3.7, 2.66], [0.89, 1.95, 3.26], [2.68, 0.26, 3.81], [0.9, 4.25, 4.32], [2.69, 2.56, 4.88], [0.85, 0.81, 5.43], [2.7, 4.82, 6.01], [0.9, 3.14, 6.53], [2.61, 1.37, 7.02], [0.9, 5.42, 7.68], [2.64, 3.8, 8.26], [0.92, 2.03, 8.7], [1.8, 0.09, 9.82], [0.94, 4.36, 9.95], [1.86, 2.46, 10.87], [0.79, 0.69, 12.05], [2.71, 4.76, 11.63], [2.61, 2.41, 13.04], [0.93, 4.19, 13.25], [2.71, 0.18, 13.87], [0.85, 1.89, 14.5], [2.66, 3.68, 15.07], [0.91, 5.33, 15.55], [2.71, 1.38, 16.08], [0.89, 3.08, 16.7], [2.68, 4.79, 17.27], [0.91, 0.82, 17.77], [2.69, 2.52, 18.34], [0.89, 4.22, 18.93], [2.69, 0.26, 19.47], [0.9, 1.94, 20.0], [2.68, 3.69, 20.59], [0.89, 5.35, 21.19], [0.89, 11.0, 2.09], [2.68, 9.34, 2.69], [0.89, 7.6, 3.26], [2.69, 5.92, 3.78], [0.89, 9.86, 4.37], [2.68, 8.17, 4.93], [0.9, 6.49, 5.48], [2.67, 10.39, 6.05], [0.89, 8.71, 6.66], [2.71, 7.08, 7.22], [0.87, 10.99, 7.66], [2.66, 9.39, 8.4], [0.93, 7.62, 8.94], [2.68, 6.0, 9.47], [0.92, 9.4, 10.72], [2.92, 8.12, 10.5], [1.0, 6.6, 11.61], [2.85, 10.41, 11.7], [2.66, 8.17, 12.8], [0.91, 9.85, 13.28], [2.62, 5.94, 13.8], [0.92, 7.59, 14.45], [2.71, 9.28, 14.99], [0.91, 10.97, 15.55], [2.69, 7.03, 16.11], [0.91, 8.74, 16.68], [2.71, 10.44, 17.22], [0.9, 6.47, 17.79], [2.69, 8.18, 18.35], [0.91, 9.88, 18.92], [2.68, 5.92, 19.49], [0.9, 7.6, 20.0], [2.68, 9.35, 20.59], [0.9, 11.01, 21.19], [4.46, 11.0, 2.08], [6.25, 9.36, 2.67], [4.47, 7.6, 3.26], [6.24, 5.91, 3.78], [4.46, 9.88, 4.36], [6.25, 8.19, 4.91], [4.48, 6.47, 5.47], [6.28, 10.46, 6.01], [4.47, 8.69, 6.61], [6.28, 7.04, 7.15], [4.49, 10.89, 7.63], [6.28, 9.32, 8.26], [4.59, 7.55, 8.9], [6.45, 5.91, 9.54], [4.53, 9.94, 10.01], [6.4, 8.15, 10.47], [4.51, 6.63, 11.77], [6.35, 10.37, 11.62], [6.32, 8.13, 12.81], [4.55, 9.79, 13.29], [6.25, 5.9, 13.85], [4.47, 7.54, 14.37], [6.29, 9.28, 15.0], [4.51, 10.98, 15.52], [6.24, 7.02, 16.13], [4.49, 8.73, 16.66], [6.26, 10.43, 17.23], [4.47, 6.48, 17.82], [6.26, 8.18, 18.36], [4.47, 9.88, 18.92], [6.27, 5.92, 19.48], [4.47, 7.6, 20.02], [6.26, 9.35, 20.59], [4.47, 11.01, 21.19], [-0.93, 7.06, 7.23], [-3.15, 7.27, 9.31]]}, "notes_on_the_results": {"doubts": ["For Y as an interstitial, or on a site beside an interstitial Cu atom, at the boundary: its highest hop along [001] moves 5 atoms at once, by 7.8 Å in all, in a cell only 9.1 Å wide, so its barrier may depend on that width.", "For Y as an interstitial, or on a site beside an interstitial Cu atom, at the boundary: its highest hop along [1-30] moves 7 atoms at once, by 14.5 Å in all, in a cell only 9.1 Å wide, so its barrier may depend on that width."]}, "run_times": ["search for forms and paths on the learned potential PET-MAD, 23 runs (107 to 161 atoms): 2 to 2,842 s each on 8 vCPUs (AMD EPYC, Intel Xeon).", "search for forms and paths on the learned potential PET-MAD, 2 runs (159 to 161 atoms): 2,019 to 2,866 s each on 16 vCPUs (Intel Xeon).", "force constants on the learned potential PET-MAD, from which DFT's optimiser starts, 17 runs (159 to 161 atoms): 46 to 259 s each on 8 vCPUs (AMD EPYC, Intel Xeon).", "r²SCAN relaxations of forms, paths and saddles in the DFT code, 23 runs (159 to 161 atoms): 10 to 139 s each on one H100.", "r²SCAN single point, with a search for lower electronic states, in the DFT code, 20 runs (107 to 161 atoms): 34 to 79 s each on one H100.", "PBEsol stresses of the perfect crystal, for its lattice, in the DFT code (1 atoms): 4 s on 16 vCPUs (AMD EPYC).", "PBEsol single point, with a search for lower electronic states, in the DFT code, 9 runs (159 to 161 atoms): 27 to 35 s each on one H100.", "RPBE stresses of the perfect crystal, for its lattice, in the DFT code (1 atoms): 5 s on 16 vCPUs (AMD EPYC).", "RPBE single point, with a search for lower electronic states, in the DFT code, 9 runs (159 to 161 atoms): 28 to 35 s each on one H100.", "r²SCAN single point, with a search for lower electronic states, in the DFT code, 2 runs (108 to 160 atoms): 371 to 796 s each on 16 vCPUs (AMD EPYC).", "PBEsol single point, with a search for lower electronic states, in the DFT code (160 atoms): 453 s on 16 vCPUs (AMD EPYC).", "RPBE single point, with a search for lower electronic states, in the DFT code (160 atoms): 482 s on 16 vCPUs (AMD EPYC).", "r²SCAN relaxations of forms, paths and saddles in the DFT code, 4 runs (107 to 108 atoms): 170 to 461 s each on 8 vCPUs (AMD EPYC 9755).", "PBEsol single point, with a search for lower electronic states, in the DFT code, 4 runs (107 to 108 atoms): 311 to 637 s each on 8 vCPUs (AMD EPYC, AMD EPYC 9755).", "RPBE single point, with a search for lower electronic states, in the DFT code, 4 runs (107 to 108 atoms): 339 to 642 s each on 8 vCPUs (AMD EPYC, AMD EPYC 9755)."]}